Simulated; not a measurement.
{"formula": "Mg2Pt4CuSi3", "space_group": "P-4m2", "property": "electric field gradients and quadrupole couplings", "method": {"name": "r²SCAN", "program": "dft", "known_error": "These runs use's own PAW data, which differ from the ground state's."}, "notes": ["The gradients are for atoms at rest. Vzz is the tensor's principal value of largest size. A coupling is the size of eQVzz/h, for the isotope's tabulated quadrupole moment Q (Stone, IAEA, INDC(NDS)-0833, 2021). A site's number counts its element's sites in the structure's order.", "Spin–orbit coupling is left out, which can move the gradients at and beside Pt. In our tests it moved some heavy elements' by next to nothing, and Bi's in Bi₂Se₃ by over half."], "caution": "Some of these results are doubtful; see the notes after them.", "structure": {"cell": {"a": 3.873, "c": 10.807}, "sites": [["Mg", "2g", 0, 0.5, 0.282], ["Pt", "1a", 0, 0, 0], ["Pt", "1b", 0.5, 0.5, 0], ["Pt", "2g", 0, 0.5, 0.6514], ["Cu", "1c", 0.5, 0.5, 0.5], ["Si", "1d", 0, 0, 0.5], ["Si", "2g", 0, 0.5, 0.8632]], "relaxed_in": "r²SCAN", "starting_structure": "a calculated one from the Alexandria database"}, "values": {"sites": {"Mg": {"Vzz_1e21_V_per_m2": 2.38, "asymmetry": 0.13, "isotope": "25Mg", "quadrupole_coupling_size_MHz": 11.5, "highest_NQR_line_MHz": 3.43}, "Pt1": {"Vzz_1e21_V_per_m2": 12.1, "asymmetry": 0.0, "Vzz_axis": "along c"}, "Pt2": {"Vzz_1e21_V_per_m2": 15.5, "asymmetry": 0.0, "Vzz_axis": "along c"}, "Pt3": {"Vzz_1e21_V_per_m2": -12.2, "asymmetry": 0.32, "Vzz_axis": "along c (towards a neighbouring Si)"}, "Cu": {"Vzz_1e21_V_per_m2": -2.66, "asymmetry": 0.0, "isotope": "63Cu", "quadrupole_coupling_size_MHz": 14.2, "highest_NQR_line_MHz": 7.08}, "Si1": {"Vzz_1e21_V_per_m2": -0.3, "asymmetry": 0.0}, "Si2": {"Vzz_1e21_V_per_m2": -4.62, "asymmetry": 0.13}}}, "ground_state": {"method": "r²SCAN", "program": "dft", "energy_above_hull_meV_per_atom": 96, "magnetic_order": "none"}, "notes_on_the_results": {"notes": ["By Löwdin's projections in the DFT code, Pt1's d orbitals hold 8.99 electrons, and dxy + dx²−y² − (dxz + dyz)/2 − dz² is −0.09, with z along the axis of Vzz; Pt2's d orbitals hold 8.98 electrons, and dxy + dx²−y² − (dxz + dyz)/2 − dz² is −0.09, with z along the axis of Vzz; Pt3's d orbitals hold 9.17 electrons, and dxy + dx²−y² − (dxz + dyz)/2 − dz² is +0.18, with z along the axis of Vzz. These counts move charge from anions to cations, so they compare only between sites with like neighbours, and to about 0.03 electron. A positive imbalance makes Vzz more positive, but uneven p orbitals, which aren't counted, often outweigh it.", "The gradient at Pt1, Pt2 and Pt3 is what is left of large parts that cancel.", "At Mg, Cu, Si1 and Si2, a coarser mesh of k-points may change the gradient by up to a quarter, or by 0.04 × 10²¹ V/m² where it is small.", "We haven't compared a gradient at Pt1, Pt2 and Pt3 with measurement, so the known error doesn't cover it."]}, "run_times": {"this_property": ["r²SCAN single point with electric field gradients (10 atoms, 2,420 k-points): 3.0 min on 4 vCPUs (Intel Xeon).", "r²SCAN single point with electric field gradients on a coarser k-mesh as a check (10 atoms, 1,152 k-points): 78 s on 4 vCPUs (Intel Xeon).", "r²SCAN single point (10 atoms, 588 k-points): 60 s on 4 vCPUs (Intel Xeon).", "Together these used 21 vCPU-minutes."]}}